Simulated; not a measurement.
{"material": "amorphous Ca₀.₆Si₀.₄O₁.₄ on Si", "family": "amorphous insulators on silicon, germanium and other cubic channels", "design": {"channel": "Si", "host": "Ca", "guest": "Si", "share": 0.4, "nitrogen": 0}, "what": "one periodic stack of amorphous Ca₀.₆Si₀.₄O₁.₄ and Si(001), with two interfaces", "formula": "Ca31O89Si109", "method": "A stack is periodic, with two abrupt interfaces on Si(001), and has no native oxide, interlayer, hydrogen or fixed charge. The insulator has just enough extra anions to take the electrons of the faces' cut bonds. The insulator was melted and quenched between the faces by the learned potential PET-MAD, with every mass set to 25 u, under restraints that keep the channel whole, its back bonds free of anions, the anions apart and the film unpolarised. Then r²SCAN relaxed it for up to about eight steps at one k-point, with the channel's inner planes held, and lined up the two sides by the potentials at their atoms. The insulator's edges are medians over 6 cells of the glass alone, which PET-MAD quenched and r²SCAN relaxed. They are from PBE0 with 1/ε∞ of exact exchange, in one snapshot of PET-MAD's zero-point and 300 K vibrations. The channel's edges are HSE06's at r²SCAN's lattice, with the valence edge raised as spin–orbit coupling raises r²SCAN's. The code is our DFT code, but for the channel's lattice and spin–orbit shift and the glass's ε∞, which are VASP's.", "check_against_measurements": {"summary": "This method failed its check, against internal photoemission from one group on 12 channels and photoemission from seven groups on silicon. Between channels, a change in the insulator's conduction edge over the channel's valence edge was 0.68 eV off (root mean square), where 0.5 was allowed and predicting no change gives 0.70. A change of insulator was 0.69 eV off for electrons, against 0.64, and 0.87 for holes, against 0.92. Without silica, both were about twice as far off as predicting no change. Against internal photoemission, the conduction edges of insulators other than silica lay 0.5 eV too low on silicon, on average, and 0.5 eV too high on germanium. Barriers for holes were 0.7 eV too high on average, and Al₂O₃'s and HfO₂'s on silicon 0.9 to 2.3 eV too high. Nine of the alloy channels weren't compared, SiGe among them. The channel's gap, which the barrier for electrons subtracts, is unchecked, as are the density, the permittivity and the bonds.", "properties": {}}, "caveats": ["The potential feels no long-range field, and it sets where the ions near the interface end up, and so the interface's dipole. Melting eight pairs again in r²SCAN moved their mean barriers by up to 0.7 eV, and the standard errors leave that out.", "A stack has a gap if r²SCAN gives it over 0.3 eV at its one k-point. The others are averaged in, and the mean is unsound if they are the majority.", "By our own rule, a cell is partly crystallised if its cations' strongest Bragg peak is over half a perfect crystal's. Glassy ones have 0.15 to 0.4 of it, and some lie between.", "The hybrid's gaps of these glasses can miss those of real films by about 2 eV either way. Silica's is 9.9 eV against a measured 8.9 (Afanas'ev and Stesmans, 2000)."], "this_stack": {"electron_barrier_ev": 1.325, "hole_barrier_ev": 4.333, "r2scan_gap_at_one_k_point_ev": 1.277}, "mean_of_all_stacks": {"electron_barrier_ev": 1.886, "hole_barrier_ev": 3.772, "percent_with_a_gap": 100.0}, "partly_crystallised": false, "strongest_bragg_peak_of_the_cations": 0.174, "mean_atom_of_the_channel_faces": {"bonds_to_insulator_anions": 2.0, "bonds_to_insulator_cations": 0.0, "bonds_along_the_face": 0.0, "share_with_under_four_bonds": 0.0}, "largest_force_left_ev_angstrom": 0.075, "quench_ps": 13.8, "structure_from_learned_potential": {"lattice_angstrom": [[10.88, 0.0, 0.0], [0.0, 10.88, 0.0], [0.0, 0.0, 33.195]], "sites_fractional": [["Si", 0.9637, 0.9869, 0.4144], ["Si", 0.266, 0.2648, 0.4093], ["Si", 0.031, 0.5173, 0.4078], ["Si", 0.2309, 0.7319, 0.408], ["Si", 0.5247, 0.0237, 0.4116], ["Si", 0.7261, 0.2384, 0.4068], ["Si", 0.4781, 0.4808, 0.4141], ["Si", 0.7858, 0.7461, 0.4121], ["Si", 0.1304, 0.3728, 0.3673], ["Si", 0.3781, 0.1231, 0.3695], ["Si", 0.1184, 0.8823, 0.3727], ["Si", 0.3766, 0.6236, 0.3701], ["Si", 0.6184, 0.3812, 0.3689], ["Si", 0.8691, 0.1241, 0.3686], ["Si", 0.6295, 0.8648, 0.3747], ["Si", 0.8876, 0.6222, 0.3664], ["Si", 0.9991, 0.2482, 0.3284], ["Si", 0.2488, 0.999, 0.3296], ["Si", 0.0049, 0.7556, 0.3273], ["Si", 0.253, 0.5009, 0.3272], ["Si", 0.4989, 0.2509, 0.3275], ["Si", 0.7456, 0.9945, 0.329], ["Si", 0.5023, 0.7506, 0.33], ["Si", 0.7509, 0.5005, 0.3283], ["Si", 0.125, 0.125, 0.2868], ["Si", 0.375, 0.375, 0.2868], ["Si", 0.125, 0.625, 0.2868], ["Si", 0.375, 0.875, 0.2868], ["Si", 0.625, 0.125, 0.2868], ["Si", 0.875, 0.375, 0.2868], ["Si", 0.625, 0.625, 0.2868], ["Si", 0.875, 0.875, 0.2868], ["Si", 0.0, 0.0, 0.2458], ["Si", 0.25, 0.25, 0.2458], ["Si", 0.0, 0.5, 0.2458], ["Si", 0.25, 0.75, 0.2458], ["Si", 0.5, 0.0, 0.2458], ["Si", 0.75, 0.25, 0.2458], ["Si", 0.5, 0.5, 0.2458], ["Si", 0.75, 0.75, 0.2458], ["Si", 0.125, 0.375, 0.2048], ["Si", 0.375, 0.125, 0.2048], ["Si", 0.125, 0.875, 0.2048], ["Si", 0.375, 0.625, 0.2048], ["Si", 0.625, 0.375, 0.2048], ["Si", 0.875, 0.125, 0.2048], ["Si", 0.625, 0.875, 0.2048], ["Si", 0.875, 0.625, 0.2048], ["Si", 0.0, 0.25, 0.1639], ["Si", 0.25, 0.0, 0.1639], ["Si", 0.0, 0.75, 0.1639], ["Si", 0.25, 0.5, 0.1639], ["Si", 0.5, 0.25, 0.1639], ["Si", 0.75, 0.0, 0.1639], ["Si", 0.5, 0.75, 0.1639], ["Si", 0.75, 0.5, 0.1639], ["Si", 0.125, 0.125, 0.1229], ["Si", 0.375, 0.375, 0.1229], ["Si", 0.125, 0.625, 0.1229], ["Si", 0.375, 0.875, 0.1229], ["Si", 0.625, 0.125, 0.1229], ["Si", 0.875, 0.375, 0.1229], ["Si", 0.625, 0.625, 0.1229], ["Si", 0.875, 0.875, 0.1229], ["Si", 0.0009, 0.9987, 0.0805], ["Si", 0.2549, 0.2426, 0.0823], ["Si", 0.0019, 0.5003, 0.0814], ["Si", 0.2435, 0.752, 0.0805], ["Si", 0.5012, 0.0009, 0.0813], ["Si", 0.7435, 0.2526, 0.0808], ["Si", 0.4974, 0.5042, 0.08], ["Si", 0.7503, 0.7452, 0.0811], ["Si", 0.126, 0.3639, 0.0434], ["Si", 0.382, 0.127, 0.0382], ["Si", 0.1231, 0.8754, 0.036], ["Si", 0.357, 0.619, 0.0391], ["Si", 0.6207, 0.3788, 0.0374], ["Si", 0.8613, 0.1148, 0.0414], ["Si", 0.6134, 0.8627, 0.0412], ["Si", 0.88, 0.6251, 0.0386], ["Si", 0.9818, 0.2533, 0.0056], ["Si", 0.2758, 0.9833, 0.9976], ["Si", 0.974, 0.7718, 0.9935], ["Si", 0.2492, 0.4714, 0.9975], ["Si", 0.4751, 0.2785, 0.9944], ["Si", 0.7521, 0.9688, 0.0004], ["Si", 0.4646, 0.7599, 0.9993], ["Si", 0.7785, 0.4754, 0.9988], ["Ca", 0.4277, 0.2864, 0.8963], ["O", 0.6943, 0.3513, 0.7343], ["O", 0.7987, 0.3387, 0.8194], ["O", 0.3791, 0.8747, 0.5146], ["Si", 0.0977, 0.3119, 0.6874], ["Ca", 0.1414, 0.5085, 0.4961], ["O", 0.5, 0.9935, 0.8774], ["O", 0.4864, 0.5971, 0.8166], ["Ca", 0.1411, 0.0903, 0.4999], ["O", 0.0336, 0.5509, 0.8809], ["Ca", 0.1707, 0.412, 0.8576], ["O", 0.1053, 0.8397, 0.865], ["Ca", 0.8241, 0.9987, 0.8004], ["O", 0.3586, 0.1392, 0.7569], ["O", 0.7687, 0.2124, 0.6747], ["O", 0.2474, 0.2586, 0.815], ["O", 0.9633, 0.5731, 0.767], ["O", 0.0926, 0.266, 0.733], ["O", 0.2776, 0.4081, 0.5347], ["O", 0.769, 0.2961, 0.4488], ["Ca", 0.9068, 0.7981, 0.4986], ["Si", 0.7441, 0.2934, 0.8621], ["Ca", 0.6155, 0.5539, 0.7078], ["Ca", 0.1317, 0.7476, 0.7944], ["Si", 0.4456, 0.0067, 0.5052], ["O", 0.3241, 0.8736, 0.6917], ["O", 0.8684, 0.879, 0.9886], ["O", 0.1288, 0.8768, 0.5021], ["O", 0.6432, 0.6593, 0.6325], ["O", 0.2569, 0.9595, 0.6186], ["O", 0.0655, 0.0626, 0.898], ["O", 0.2277, 0.0524, 0.9559], ["O", 0.877, 0.9384, 0.8738], ["O", 0.0251, 0.4156, 0.5716], ["O", 0.8551, 0.6582, 0.6691], ["Si", 0.6862, 0.9049, 0.5403], ["O", 0.3729, 0.8748, 0.9815], ["O", 0.31, 0.6369, 0.6615], ["Ca", 0.6332, 0.7476, 0.821], ["O", 0.2762, 0.9106, 0.7919], ["Si", 0.2541, 0.8035, 0.4968], ["O", 0.054, 0.1782, 0.5616], ["O", 0.1356, 0.2167, 0.6525], ["O", 0.2685, 0.6673, 0.5149], ["O", 0.7522, 0.8842, 0.6766], ["O", 0.582, 0.0107, 0.5265], ["Ca", 0.1578, 0.1004, 0.7747], ["O", 0.6971, 0.1403, 0.8557], ["O", 0.8713, 0.269, 0.6086], ["O", 0.1853, 0.4405, 0.6843], ["O", 0.7163, 0.6146, 0.765], ["Ca", 0.6229, 0.4351, 0.8009], ["O", 0.473, 0.1735, 0.828], ["O", 0.4885, 0.6847, 0.5725], ["O", 0.2215, 0.2257, 0.4536], ["O", 0.2944, 0.7886, 0.4485], ["O", 0.3612, 0.1203, 0.518], ["Si", 0.0202, 0.9624, 0.863], ["O", 0.6574, 0.869, 0.5879], ["O", 0.9788, 0.0552, 0.4573], ["Si", 0.5628, 0.7617, 0.6052], ["O", 0.763, 0.5196, 0.9528], ["Ca", 0.8169, 0.4692, 0.482], ["O", 0.9766, 0.6097, 0.5273], ["O", 0.9912, 0.4581, 0.45], ["O", 0.8482, 0.5822, 0.5918], ["Si", 0.142, 0.1484, 0.9303], ["O", 0.6205, 0.3742, 0.8705], ["Si", 0.3313, 0.7269, 0.7033], ["Ca", 0.9136, 0.364, 0.7643], ["Ca", 0.5042, 0.6827, 0.5028], ["O", 0.8872, 0.7812, 0.7349], ["Ca", 0.2283, 0.2849, 0.5875], ["O", 0.6352, 0.1232, 0.422], ["O", 0.2147, 0.6853, 0.7301], ["O", 0.1689, 0.5135, 0.9597], ["Ca", 0.4419, 0.9507, 0.7543], ["Si", 0.5705, 0.0646, 0.8421], ["O", 0.4448, 0.3543, 0.7751], ["Si", 0.3684, 0.9445, 0.6488], ["Si", 0.7761, 0.591, 0.6336], ["O", 0.0063, 0.7313, 0.9484], ["O", 0.459, 0.6964, 0.7253], ["O", 0.6973, 0.0072, 0.9572], ["O", 0.4675, 0.0007, 0.4563], ["Si", 0.3212, 0.4824, 0.6653], ["O", 0.1351, 0.6221, 0.4239], ["O", 0.438, 0.0697, 0.6612], ["Si", 0.8553, 0.6735, 0.7699], ["Ca", 0.8427, 0.0938, 0.9193], ["Ca", 0.5961, 0.5544, 0.9152], ["O", 0.2469, 0.5864, 0.8197], ["O", 0.3752, 0.3685, 0.4212], ["Si", 0.3787, 0.2356, 0.7943], ["Ca", 0.6425, 0.0288, 0.6556], ["Ca", 0.5882, 0.8616, 0.9216], ["O", 0.0294, 0.2013, 0.9601], ["O", 0.7778, 0.6602, 0.4512], ["Ca", 0.958, 0.4416, 0.93], ["O", 0.8188, 0.9669, 0.5335], ["O", 0.2132, 0.2541, 0.9072], ["Ca", 0.3473, 0.5342, 0.7629], ["Ca", 0.0794, 0.6437, 0.6734], ["O", 0.3646, 0.7276, 0.8744], ["O", 0.5141, 0.5141, 0.46], ["Si", 0.8381, 0.3259, 0.6522], ["O", 0.8759, 0.8647, 0.4267], ["O", 0.5251, 0.7009, 0.9597], ["O", 0.9583, 0.3734, 0.6771], ["O", 0.5246, 0.2376, 0.9517], ["Ca", 0.1725, 0.6681, 0.9139], ["O", 0.6776, 0.7846, 0.5132], ["O", 0.8578, 0.297, 0.5283], ["O", 0.8527, 0.76, 0.8102], ["O", 0.0244, 0.0228, 0.8183], ["O", 0.4285, 0.449, 0.6965], ["Ca", 0.8057, 0.1334, 0.4915], ["Ca", 0.3885, 0.3126, 0.4914], ["O", 0.0922, 0.6227, 0.6025], ["Si", 0.8705, 0.8086, 0.6867], ["O", 0.6804, 0.7154, 0.8836], ["Ca", 0.3086, 0.9161, 0.8574], ["Ca", 0.0739, 0.0199, 0.632], ["O", 0.6087, 0.1161, 0.7206], ["Ca", 0.8917, 0.72, 0.8821], ["O", 0.3674, 0.4838, 0.8791], ["O", 0.748, 0.4497, 0.6494], ["O", 0.9996, 0.8502, 0.6672], ["Si", 0.9489, 0.2844, 0.5658], ["Si", 0.7254, 0.2064, 0.7253], ["Si", 0.3708, 0.6014, 0.8485], ["Ca", 0.2989, 0.5924, 0.5791], ["O", 0.336, 0.4275, 0.6214], ["O", 0.8457, 0.2862, 0.897], ["O", 0.6051, 0.967, 0.8062], ["O", 0.8855, 0.3636, 0.9921], ["O", 0.8357, 0.1557, 0.7524], ["O", 0.3644, 0.3803, 0.9842], ["Ca", 0.4484, 0.2378, 0.7062], ["O", 0.4789, 0.8461, 0.635], ["Si", 0.9895, 0.5652, 0.5737]]}, "structure_after_r2scan": {"lattice_angstrom": [[10.88, 0.0, 0.0], [0.0, 10.88, 0.0], [0.0, 0.0, 33.195]], "sites_fractional": [["Si", 0.9648, 0.9902, 0.4133], ["Si", 0.265, 0.2705, 0.4094], ["Si", 0.0289, 0.5208, 0.4069], ["Si", 0.2289, 0.7348, 0.4069], ["Si", 0.5246, 0.0277, 0.4112], ["Si", 0.724, 0.2412, 0.4069], ["Si", 0.4782, 0.4843, 0.4137], ["Si", 0.7853, 0.7522, 0.412], ["Si", 0.1282, 0.3748, 0.3673], ["Si", 0.377, 0.1268, 0.3702], ["Si", 0.1178, 0.8848, 0.3721], ["Si", 0.376, 0.6266, 0.37], ["Si", 0.6175, 0.3836, 0.3689], ["Si", 0.8677, 0.1273, 0.3687], ["Si", 0.6279, 0.8677, 0.3753], ["Si", 0.8847, 0.6262, 0.3664], ["Si", 0.9989, 0.2487, 0.3281], ["Si", 0.25, 0.0008, 0.3293], ["Si", 0.0047, 0.7561, 0.327], ["Si", 0.2531, 0.5009, 0.3272], ["Si", 0.4988, 0.252, 0.3275], ["Si", 0.7459, 0.9955, 0.329], ["Si", 0.5028, 0.7518, 0.3297], ["Si", 0.7511, 0.5014, 0.3281], ["Si", 0.125, 0.125, 0.2868], ["Si", 0.375, 0.375, 0.2868], ["Si", 0.125, 0.625, 0.2868], ["Si", 0.375, 0.875, 0.2868], ["Si", 0.625, 0.125, 0.2868], ["Si", 0.875, 0.375, 0.2868], ["Si", 0.625, 0.625, 0.2868], ["Si", 0.875, 0.875, 0.2868], ["Si", 0.0, 0.0, 0.2458], ["Si", 0.25, 0.25, 0.2458], ["Si", 0.0, 0.5, 0.2458], ["Si", 0.25, 0.75, 0.2458], ["Si", 0.5, 0.0, 0.2458], ["Si", 0.75, 0.25, 0.2458], ["Si", 0.5, 0.5, 0.2458], ["Si", 0.75, 0.75, 0.2458], ["Si", 0.125, 0.375, 0.2048], ["Si", 0.375, 0.125, 0.2048], ["Si", 0.125, 0.875, 0.2048], ["Si", 0.375, 0.625, 0.2048], ["Si", 0.625, 0.375, 0.2048], ["Si", 0.875, 0.125, 0.2048], ["Si", 0.625, 0.875, 0.2048], ["Si", 0.875, 0.625, 0.2048], ["Si", 0.0, 0.25, 0.1639], ["Si", 0.25, 0.0, 0.1639], ["Si", 0.0, 0.75, 0.1639], ["Si", 0.25, 0.5, 0.1639], ["Si", 0.5, 0.25, 0.1639], ["Si", 0.75, 0.0, 0.1639], ["Si", 0.5, 0.75, 0.1639], ["Si", 0.75, 0.5, 0.1639], ["Si", 0.125, 0.125, 0.1229], ["Si", 0.375, 0.375, 0.1229], ["Si", 0.125, 0.625, 0.1229], ["Si", 0.375, 0.875, 0.1229], ["Si", 0.625, 0.125, 0.1229], ["Si", 0.875, 0.375, 0.1229], ["Si", 0.625, 0.625, 0.1229], ["Si", 0.875, 0.875, 0.1229], ["Si", 0.0021, 0.9978, 0.081], ["Si", 0.2555, 0.2427, 0.0826], ["Si", 0.0028, 0.4993, 0.082], ["Si", 0.246, 0.7506, 0.0809], ["Si", 0.5018, 0.0006, 0.0817], ["Si", 0.7463, 0.251, 0.0813], ["Si", 0.4991, 0.503, 0.0805], ["Si", 0.7507, 0.7454, 0.0815], ["Si", 0.1289, 0.3662, 0.0438], ["Si", 0.3832, 0.1272, 0.0388], ["Si", 0.1243, 0.8738, 0.0369], ["Si", 0.3614, 0.6191, 0.0394], ["Si", 0.6234, 0.3773, 0.0386], ["Si", 0.8654, 0.1154, 0.0417], ["Si", 0.6162, 0.8645, 0.0417], ["Si", 0.8804, 0.6238, 0.0398], ["Si", 0.9857, 0.2553, 0.0065], ["Si", 0.2768, 0.9826, 0.9996], ["Si", 0.9759, 0.768, 0.9955], ["Si", 0.2547, 0.4713, 0.9983], ["Si", 0.4797, 0.2774, 0.9962], ["Si", 0.7578, 0.969, 0.0016], ["Si", 0.4687, 0.7616, 0.0001], ["Si", 0.7801, 0.4747, 0.0005], ["Ca", 0.4362, 0.2889, 0.8984], ["O", 0.6974, 0.363, 0.7354], ["O", 0.8055, 0.3461, 0.8198], ["O", 0.3763, 0.8807, 0.5143], ["Si", 0.0981, 0.3217, 0.687], ["Ca", 0.1442, 0.5153, 0.492], ["O", 0.506, 0.0003, 0.8784], ["O", 0.492, 0.602, 0.8181], ["Ca", 0.1429, 0.0943, 0.4983], ["O", 0.0411, 0.5566, 0.8823], ["Ca", 0.1778, 0.4144, 0.8604], ["O", 0.1062, 0.8452, 0.8654], ["Ca", 0.8257, 0.0103, 0.8008], ["O", 0.359, 0.145, 0.7578], ["O", 0.7613, 0.224, 0.6746], ["O", 0.2508, 0.2648, 0.8159], ["O", 0.9684, 0.5836, 0.7705], ["O", 0.0969, 0.2784, 0.7331], ["O", 0.2752, 0.416, 0.534], ["O", 0.7662, 0.3001, 0.4491], ["Ca", 0.9048, 0.8001, 0.4973], ["Si", 0.7512, 0.2981, 0.8623], ["Ca", 0.617, 0.5561, 0.7083], ["Ca", 0.1353, 0.7498, 0.7961], ["Si", 0.4448, 0.0116, 0.5044], ["O", 0.3359, 0.8785, 0.6943], ["O", 0.8716, 0.876, 0.99], ["O", 0.1272, 0.8801, 0.5019], ["O", 0.6453, 0.668, 0.6314], ["O", 0.2501, 0.9508, 0.6222], ["O", 0.0715, 0.0673, 0.8987], ["O", 0.2292, 0.0497, 0.9573], ["O", 0.8807, 0.9458, 0.876], ["O", 0.0242, 0.4193, 0.5752], ["O", 0.8582, 0.6697, 0.6679], ["Si", 0.6862, 0.9126, 0.5395], ["O", 0.3735, 0.8743, 0.9835], ["O", 0.3131, 0.646, 0.6628], ["Ca", 0.6394, 0.7531, 0.8218], ["O", 0.2793, 0.9171, 0.7939], ["Si", 0.2533, 0.8087, 0.4954], ["O", 0.0521, 0.1822, 0.5639], ["O", 0.1386, 0.2253, 0.6528], ["O", 0.2697, 0.6721, 0.5131], ["O", 0.7461, 0.8912, 0.6797], ["O", 0.58, 0.016, 0.5265], ["Ca", 0.1587, 0.109, 0.7756], ["O", 0.7023, 0.1463, 0.855], ["O", 0.8659, 0.2733, 0.6086], ["O", 0.1806, 0.4529, 0.6826], ["O", 0.7214, 0.6222, 0.7652], ["Ca", 0.6268, 0.4412, 0.802], ["O", 0.4761, 0.1787, 0.8285], ["O", 0.4895, 0.6934, 0.5712], ["O", 0.2203, 0.2343, 0.4543], ["O", 0.2927, 0.7942, 0.4474], ["O", 0.3617, 0.1262, 0.5174], ["Si", 0.0225, 0.9693, 0.8638], ["O", 0.6591, 0.8777, 0.5876], ["O", 0.9829, 0.0597, 0.4562], ["Si", 0.5641, 0.7697, 0.6039], ["O", 0.7636, 0.521, 0.9547], ["Ca", 0.8145, 0.4747, 0.4802], ["O", 0.9804, 0.6088, 0.5263], ["O", 0.9892, 0.4619, 0.4493], ["O", 0.8519, 0.5912, 0.5914], ["Si", 0.1487, 0.1495, 0.9318], ["O", 0.6273, 0.378, 0.8712], ["Si", 0.3363, 0.7313, 0.7051], ["Ca", 0.9151, 0.3752, 0.7637], ["Ca", 0.5057, 0.6902, 0.5], ["O", 0.8932, 0.7861, 0.7342], ["Ca", 0.2244, 0.299, 0.5863], ["O", 0.6338, 0.1267, 0.4235], ["O", 0.2171, 0.6932, 0.7312], ["O", 0.1761, 0.5127, 0.9599], ["Ca", 0.4437, 0.9568, 0.7564], ["Si", 0.5746, 0.0709, 0.8425], ["O", 0.4483, 0.3602, 0.7761], ["Si", 0.3687, 0.9456, 0.6495], ["Si", 0.7786, 0.6014, 0.6328], ["O", 0.0071, 0.7248, 0.9503], ["O", 0.4617, 0.6948, 0.7276], ["O", 0.7057, 0.0088, 0.958], ["O", 0.4665, 0.0008, 0.4559], ["Si", 0.319, 0.4913, 0.6647], ["O", 0.1337, 0.6254, 0.4241], ["O", 0.4345, 0.0747, 0.6598], ["Si", 0.8593, 0.6833, 0.7703], ["Ca", 0.851, 0.1018, 0.922], ["Ca", 0.6011, 0.5589, 0.9161], ["O", 0.2524, 0.5879, 0.821], ["O", 0.3723, 0.3755, 0.422], ["Si", 0.3817, 0.2416, 0.7949], ["Ca", 0.6399, 0.0359, 0.6558], ["Ca", 0.5971, 0.8664, 0.9223], ["O", 0.0358, 0.2042, 0.9609], ["O", 0.7794, 0.6687, 0.4522], ["Ca", 0.9601, 0.4525, 0.9319], ["O", 0.819, 0.9734, 0.5326], ["O", 0.2248, 0.2527, 0.909], ["Ca", 0.347, 0.5364, 0.7637], ["Ca", 0.0861, 0.6676, 0.6696], ["O", 0.3661, 0.7328, 0.875], ["O", 0.5168, 0.5165, 0.46], ["Si", 0.8356, 0.3335, 0.6519], ["O", 0.8766, 0.8697, 0.4272], ["O", 0.528, 0.7062, 0.9596], ["O", 0.9558, 0.3758, 0.6776], ["O", 0.5307, 0.2373, 0.9533], ["Ca", 0.1785, 0.6718, 0.9165], ["O", 0.6772, 0.79, 0.5136], ["O", 0.8605, 0.3039, 0.5284], ["O", 0.8544, 0.7726, 0.81], ["O", 0.0253, 0.0315, 0.8194], ["O", 0.4237, 0.4519, 0.6964], ["Ca", 0.8136, 0.1399, 0.4897], ["Ca", 0.3883, 0.3188, 0.4907], ["O", 0.0953, 0.6311, 0.6011], ["Si", 0.8686, 0.8185, 0.6867], ["O", 0.6879, 0.7185, 0.8842], ["Ca", 0.3113, 0.9223, 0.8593], ["Ca", 0.072, 0.0328, 0.6287], ["O", 0.6036, 0.1294, 0.7208], ["Ca", 0.8989, 0.7261, 0.8827], ["O", 0.3751, 0.4891, 0.8808], ["O", 0.7504, 0.4604, 0.6495], ["O", 0.9945, 0.8669, 0.6664], ["Si", 0.9476, 0.2897, 0.5666], ["Si", 0.7223, 0.2175, 0.7252], ["Si", 0.376, 0.6056, 0.8497], ["Ca", 0.3009, 0.5988, 0.576], ["O", 0.3342, 0.4389, 0.6205], ["O", 0.8523, 0.2915, 0.8973], ["O", 0.6083, 0.9729, 0.8067], ["O", 0.8884, 0.3644, 0.9926], ["O", 0.833, 0.1643, 0.7518], ["O", 0.3697, 0.3796, 0.9858], ["Ca", 0.4374, 0.2396, 0.7045], ["O", 0.481, 0.8515, 0.6349], ["Si", 0.9924, 0.5697, 0.573]]}, "definitions": "The barrier for holes is the channel's valence edge less the insulator's, and that for electrons is the insulator's conduction edge less the channel's. By our own rule, the glass's valence edge passes over one filled level for every 20 anions, which in oxides usually puts it 0.2 to 0.7 eV under the highest, and with nitrogen can put it further. Its conduction edge passes over up to as many empty levels that are spread over fewer than ten atoms.", "run_times": ["r²SCAN and HSE06 on the channel's crystal in our DFT code (8 atoms): 26 s on 16 vCPUs (Intel Xeon).", "melt, quench and vibrations of the glass with PET-MAD, 6 runs (113 atoms): 1,828 to 2,548 s each on 4 vCPUs (AMD EPYC).", "r²SCAN relaxation of the glass in our DFT code, 6 runs (113 atoms): 233 to 663 s each on 16 vCPUs (AMD EPYC, Intel Xeon).", "levels of the glass in our DFT code, once with HSE06 and twice with dielectric-dependent PBE0, 6 runs (113 atoms): 206 to 513 s each on 16 vCPUs (AMD EPYC, Intel Xeon).", "melt and quench of the insulator on the channel with PET-MAD, 10 runs (229 atoms): 479 to 1,027 s each on 16 vCPUs (Intel Xeon).", "r²SCAN relaxation of the stack in our DFT code, 10 runs (229 atoms): 150 to 307 s each on 16 vCPUs (AMD EPYC, Intel Xeon)."]}